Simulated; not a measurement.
{"formula": "BaCa2Sb2", "space_group": "P-3m1", "property": "Seebeck coefficient against doping and temperature", "of": {"carriers": "holes"}, "method": {"name": "Boltzmann equation at a constant relaxation time, on HSE06's bands with spin–orbit coupling, as our own script fitted them to its levels and r²SCAN's", "program": "The DFT code and BoltzTraP2 26.3.1", "known_error": "In our only tests with gaps over 1 eV in r²SCAN, on three oxides and TiCoSb, whose gaps reach 2.2 eV, it fell short of all 14 measured coefficients, typically by a third. Our checks add no k-points between the lines that a note describes, so a value can occasionally be off by several times what they show, above all where many bands cross near an edge, as in a supercell."}, "notes": ["Each mass is that of one parabolic band with as many holes and the same conductivity or Seebeck coefficient.", "The values without an axis are for grains of all orientations side by side.", "While one sign of carrier conducts, the coefficient depends on how the relaxation time changes with energy, and not on its length. The second set of values has scattering in proportion to the density of states, which in doped crystals missed measurements by more, nearly always falling short, and sometimes had the wrong sign.", "Doping only moves the Fermi level in the static crystal's bands, which is crude at 10²¹ per cm³. Phonon drag and polarons are left out, and whether the crystal can be so doped or so heated isn't calculated.", "The remaining notes are on the crystal's structure and ground state.", "The gap in r²SCAN+rVV10 is typically 20 to 30% too narrow, by our tests."], "caution": "Some of these results are doubtful; see the notes after them.", "structure": {"cell": {"a": 5.167, "c": 8.324}, "sites": [["Ba", "1a", 0, 0, 0], ["Ca", "2d", "1/3", "2/3", 0.3628], ["Sb", "2d", "1/3", "2/3", 0.7496]], "relaxed_in": "r²SCAN+rVV10", "starting_structure": "a calculated one, made by putting other elements into a structure from the Materials Project or the Crystallography Open Database and relaxing it with the learned potential PET-OMat"}, "values": {"net_doping_per_cm3": [1e+18, 1e+19, 1e+20, 1e+21], "seebeck_coefficient_microvolt_per_K": {"300 K": [469, 277, 125, 70], "600 K": [618, 422, 242, 120], "900 K": [706, 509, 317, 155]}, "seebeck_coefficient_with_scattering_by_density_of_states_microvolt_per_K": {"300 K": [393, 200, 41, 0], "600 K": [507, 310, 125, 15], "900 K": [586, 389, 197, 48]}, "seebeck_coefficient_by_axis_microvolt_per_K": {"a": {"300 K": [496, 305, 163, 86], "600 K": [669, 473, 290, 141], "900 K": [745, 547, 353, 174]}, "c": {"300 K": [456, 263, 101, 35], "600 K": [575, 378, 194, 76], "900 K": [656, 458, 267, 114]}}, "conductivity_over_relaxation_time_1e18_per_ohm_m_s": {"300 K": [0.036, 0.35, 2.7, 14], "600 K": [0.022, 0.22, 1.9, 13], "900 K": [0.015, 0.15, 1.4, 11]}, "conductivity_over_relaxation_time_by_axis_1e18_per_ohm_m_s": {"a": {"300 K": [0.018, 0.17, 1.6, 14], "600 K": [0.015, 0.15, 1.4, 13], "900 K": [0.013, 0.13, 1.3, 11]}, "c": {"300 K": [0.074, 0.71, 5.0, 14], "600 K": [0.036, 0.35, 2.9, 12], "900 K": [0.02, 0.19, 1.8, 10]}}, "undoped_seebeck_coefficient_microvolt_per_K": {"900 K": -559}, "undoped_seebeck_coefficient_with_scattering_by_density_of_states_microvolt_per_K": {"900 K": -573}, "undoped_seebeck_coefficient_by_axis_microvolt_per_K": {"a": {"900 K": -680}, "c": {"900 K": -210}}, "undoped_conductivity_over_relaxation_time_1e18_per_ohm_m_s": {"900 K": 0.00042}, "undoped_conductivity_over_relaxation_time_by_axis_1e18_per_ohm_m_s": {"a": {"900 K": 0.00046}, "c": {"900 K": 0.00032}}, "undoped_carriers_of_each_sign_per_cm3": {"900 K": 6600000000000000.0}, "fermi_level_below_the_valence_band_top_eV": {"300 K": [-0.08, -0.01, 0.07, 0.21], "600 K": [-0.23, -0.11, 0.01, 0.18], "900 K": [-0.43, -0.25, -0.07, 0.14]}, "conductivity_mass_in_electron_masses": {"300 K": [0.78, 0.8, 1.0, 2.0], "600 K": [1.3, 1.3, 1.5, 2.2], "900 K": [1.9, 1.9, 2.0, 2.5]}, "seebeck_mass_in_electron_masses": {"300 K": [0.83, 0.85, 1.0, 2.4], "600 K": [1.3, 1.3, 1.5, 2.3], "900 K": [1.7, 1.7, 1.8, 2.1]}, "highest_power_factor_over_relaxation_time_1e10_W_per_m_K2_s": {"300 K": 6.9, "600 K": 19, "900 K": 27}, "doping_at_that_power_factor_per_cm3": {"300 K": 1e+21, "600 K": 1e+21, "900 K": 1e+21}, "seebeck_coefficient_at_that_power_factor_microvolt_per_K": {"300 K": 70, "600 K": 120, "900 K": 157}, "with_a_coefficient_of_at_least_100_microvolt_per_K": {"highest_power_factor_over_relaxation_time_1e10_W_per_m_K2_s": {"300 K": 4.5}, "doping_at_that_power_factor_per_cm3": {"300 K": 2e+20}, "seebeck_coefficient_at_that_power_factor_microvolt_per_K": {"300 K": 101}}, "gap_of_these_bands_eV": 1.62}, "ground_state": {"method": "r²SCAN+rVV10", "program": "dft", "energy_above_hull_meV_per_atom": 0, "magnetic_order": "none"}, "notes_on_the_results": {"notes": ["The bands are r²SCAN's, corrected by a fit to HSE06's own levels at 50 k-points. Near the edges the fit misses a point that is left out of it by about 4 meV, on average.", "The bands have a gap of 1.62 eV, against a gap of 1.41 eV in r²SCAN with spin–orbit coupling.", "Within 0.3 eV of their top, the valence bands have maxima at Γ (one valley), at A (one valley, 0.15 eV lower) and at Γ (one valley, 0.21 eV lower). Valleys with a barrier of under 15 meV between them count as one. Where two bands cross, the interpolation can make the crossing look like a valley.", "The sums count the calculated bands' states within 1.2 eV of the band edges, with BoltzTraP2's limit on the Fermi function's argument (fd._FD_XMAX) set to 60. For the second set, our script finds the mean squared velocity at each energy in bins of 0.005 meV, on up to eight randomly shifted k-meshes.", "BoltzTraP2 interpolated the bands from 519 k-points that symmetry leaves distinct, and misses further points near the edges by about 1 meV. The crystal's lattice planes lie up to 8.3 Å apart, so each k-point near a band edge was put on a line of 12 across the zone, at right angles to those planes. As a check, the sums were repeated with lines of half as many, and with a Fourier series that is smoother from one line to the next, each time with other random shifts. That changes the given tables of Seebeck coefficients and conductivities by 1% or less, with a coefficient's size taken as at least 86 μV/K and at most 500.", "The undoped values hang on the gap, and the coefficient above all on the assumption that electrons and holes have the same relaxation time. At 900 K they hold only for a perfect crystal, since a real one's defects can outnumber so few carriers. At 300 and 600 K so few carriers cross the gap that they aren't given.", "The highest power factor is sought among the dopings of 10¹⁷ to 10²¹ per cm³ that give the coefficient the carriers' own sign, and leave the Fermi level within 0.5 eV of the gap. At 300 and 600 K it is still rising at one of those limits. At 300 K its coefficient is under 100 μV/K in size, so the carriers' own conduction of heat would leave a poor thermoelectric."]}, "run_times": {"this_property": ["r²SCAN single point, 2 runs (5 atoms): 10 s (243 k-points) and 11 s (75 k-points) on 4 vCPUs (AMD EPYC).", "r²SCAN single point with band energies, 2 runs (5 atoms, 75 k-points): 8 s (bands at 11 k-points) and 12 s (bands at 64 k-points) on 4 vCPUs (AMD EPYC).", "r²SCAN+SOC single point with band energies, 4 runs (5 atoms, 75 k-points): from 9 s (bands at 41 k-points) to 28 s (bands at 125 k-points) on 16 vCPUs (AMD EPYC), summing to 58 s.", "r²SCAN+SOC single point with band energies, 2 runs (5 atoms, 75 k-points): 10 s (bands at 7 k-points) and 10 s (bands at 5 k-points) on 4 vCPUs (AMD EPYC).", "Gaussian-process model of a hybrid's correction to the bands, 3 runs: 1 s each on 4 vCPUs (Intel Xeon), summing to 3 s.", "HSE06+SOC single point with band energies, 2 runs (5 atoms, 36 k-points, light settings): 80 s (bands at 19 k-points) and 95 s (bands at 24 k-points) on 16 vCPUs (AMD EPYC).", "r²SCAN+SOC single point with band energies, 2 runs (5 atoms, 75 k-points): 49 s (bands at 167 k-points) and 92 s (bands at 168 k-points) on 16 vCPUs (Intel Xeon).", "BoltzTraP2, band interpolation and Boltzmann transport, 3 runs (5 atoms, 8 bands): from 11 s (519 irreducible k-points) to 12 s (384 irreducible k-points) on 4 vCPUs (Intel Xeon), summing to 35 s.", "BoltzTraP2, band interpolation and search for valleys (5 atoms, 8 bands, 190 irreducible k-points): 3 s on 4 vCPUs (Intel Xeon).", "Together these used 1.8 vCPU-hours."]}}